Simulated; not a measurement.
{"property": "formation energy and charge levels of a defect in a 2D semiconductor or insulator", "host": "monolayer MoSe₂ (2H)", "formula": "MoSe2", "defect": "Nb on a site of Mo beside P on a site of Se", "symbol": "Nb_Mo–P_Se", "series": ["Atoms on a site of Mo, beside P on a site of Se, in monolayer MoSe₂, with what is put in changing", "Monolayers with Nb on the site of a cation beside P on the site of an anion, with the host changing"], "method": "Plane-wave PAW DFT in our DFT code, on a free-standing monolayer that repeats only in its plane, with no symmetry and no vibrations. r²SCAN+rVV10 made 64 rough relaxations in a cell of 48 sites at one k-point, from different sites, remade bonds, random moves and net spins, and from the lowest neutral shapes among 120 relaxations in a learned potential. The search had no starts from the learned potential PET-MAD. In 3,051 other cases its starts gave a neutral form over 0.1 eV (4% of a typical gap) below the other first starts' in 1.0%, and such a form of another defect in 2.4%. That test covered only neutral states. r²SCAN+rVV10 relaxed the lowest few at each charge in the main cell of 108 sites at Γ, and HSE06, which has no dispersion here, relaxed the lowest few of those, and each charge's shape at the next. r²SCAN+rVV10 also tried HSE06's lowest. rev-vdW-DF2 relaxed only r²SCAN+rVV10's lowest, or failing that HSE06's. Each of these three functionals has its own lattice, which is held. Forces were brought under 0.025 eV/Å. The charges from −2 to +2 were tried. The screened hybrid is a single point on HSE06's structure. It is r²SCAN with a share of exact exchange that follows the sheet's calculated screening, from 6% at short range to 100% at long range. Spin–orbit coupling is only in the values that name it, which are single points with any moment along the normal. Each listed charge's lowest state in the main cell was tested by our DFT code's search for lower electronic states. A charged cell is corrected to a lone defect by our own form of the dielectric-slab correction (after Komsa and others, Phys. Rev. X 4, 031044), with r²SCAN+rVV10's static polarisabilities and the far atoms' potentials.", "lab_check_and_known_error": "This kind missed its lab check for levels, sites and ionisation energies, and passed it for the type of doping. The levels were measured by tunnelling in Mo and W dichalcogenides on substrates, while these sheets are free, and are themselves uncertain by 0.1 to 0.35 eV. With spin–orbit shifts added, HSE06's one-electron levels missed 21 measured depths by 0.30 eV on average (14% of the gap, against a mark of 10%), mostly by being shallower, and ordered 87% of clearly different pairs rightly. Its charge transition levels missed 12 by 0.29 eV (15%), the screened hybrid's by 0.27 (14%), and both ordered only 55% rightly. HSE06 had the measured type of doping in 24 of 26 cases, and the site, shape or spin in 10 of 14, some of them measured on thicker crystals, and two hosts' ionisation energies missed by 3% on average. Before doubtful measurements were set aside those were 25 of 29, 10 of 15 and, for three hosts, 6%. No formation energy was checked against a measurement. In r²SCAN+rVV10, and mostly in Mo and W dichalcogenides, a cell about twice as large moved formation energies and levels by 0.02 eV on average (under 1% of the mean energy or gap), though a shallow carrier's can move by 0.2. In that functional VASP repeated 49 formation energies to 0.02 eV on average (0.7% of their mean size), and 99 levels to under 0.01 eV (0.3% of the gap). In 59 cases from across this kind, a search with three times the starts found an HSE06 state that was over 0.1 eV lower (4% of a typical gap) at 10 of 195 charges, by up to 0.85 eV, though at none in a Mo or W dichalcogenide.", "definitions": "A defect counts as named while its guests stay near their sites and no other atom leaves its own by most of a bond. Other defects of the same atoms, such as swaps, weren't searched in full. Charge transition levels are thermodynamic, between the lowest shapes and spins found at each charge, and include the weakly screened energy of charging a sheet in vacuum. Of the band gaps, only the screened hybrid's and G₀W₀'s have that energy too, so a level just beyond another method's edge (a negative depth) can be inside a free sheet's gap. The screened hybrid's depths can be a few tenths of an eV too large, as its gap is mostly wider than G₀W₀'s and lacks spin–orbit coupling. A substrate or a dielectric would narrow the gap, and make donors and acceptors shallower. A carrier spreads over the cell if its mean weight on the outer half of the atoms is over 60% of that on all. A charge that is only such a carrier isn't counted, and a method that doesn't hold a charge has no value for its levels. A defect that is positive at mid-gap acts as a donor, and one that is negative as an acceptor, while a neutral one may still be a deep trap. There two charges are given where a level lies within 0.1 eV, and a neutral defect's spread carrier counts as given up. The screening length is 2π times the in-plane polarisability. One-electron levels are Kohn–Sham eigenvalues above that method's valence band, aligned by the far atoms with no charge correction. They're among the ten bands on either side of the last filled one, less those that spread over the cell. Without spin or spin–orbit coupling each holds two electrons. HSE06's solid reservoirs have r²SCAN+rVV10's cells, which are scaled to its own minimum unless they hold layers, chains or molecules. In a limit that is rich in one of the host's elements, the monolayer sets the other's, and no further compound is considered. A method in which the monolayer is unstable against its elements has no such limits. Heights count from the bent sheet, and nearest atoms are in Å from the defect's middle, with z along the normal. Moments are Hirshfeld's. A small v is a vacancy.", "notes": ["Nb_Mo–P_Se(+1) has another spin within 0.05 eV in HSE06, so its spin is undecided.", "Nb_Mo–P_Se(+1) has opposed moments in HSE06, which favours them, so it may be a broken-symmetry stand-in for the true spin state.", "Nb_Mo–P_Se(0) has opposed moments in HSE06, which favours them, so it may be a broken-symmetry stand-in for the true spin state. Its largest moment is 0.4 μB there, and 0.0 in r²SCAN+rVV10.", "At the charge +2, HSE06 didn't hold a further hole at the defect.", "In the screened hybrid the charge +1 is stable over less than 0.15 eV, which is within the method's error."], "host_values": {"lattice_constants_Å": {"HSE06": [3.281], "r²SCAN+rVV10": [3.304], "rev-vdW-DF2": [3.304]}, "bonds_in_HSE06_Å": {"Mo–Se": [2.51]}, "band_gap_eV": {"HSE06": 1.98, "screened hybrid": 2.44, "r²SCAN+rVV10": 1.57, "rev-vdW-DF2": 1.49, "r²SCAN+rVV10 with spin–orbit coupling": 1.46, "G₀W₀ from r²SCAN, on HSE06's structure": 2.18}, "valence_band_from_the_vacuum_eV": {"HSE06": -5.72, "screened hybrid": -5.99, "r²SCAN+rVV10": -5.58, "rev-vdW-DF2": -5.53, "r²SCAN+rVV10 with spin–orbit coupling": -5.48}, "static_screening_length_in_r²SCAN+rVV10_Å": 49.5, "carriers_trapped_by_the_perfect_sheet": {"about": "In the same cells and methods, the sheet with no defect was searched for a pair of holes or of electrons that traps itself, from joined atoms and broken bonds, and in HSE06 for a single carrier, from a few distortions. A positive depth means that they are lower trapped than in the band, and a negative one that the state is metastable. No barrier to trapping was calculated, and none of this was checked against a measurement.", "states": [{"carriers": "an electron", "structure_in_HSE06": "No bond is made or broken. The largest moment is 0.53 μB, on Mo.", "transition": "(0/-1)", "below_the_conduction_band_eV": {"HSE06": -0.29, "screened hybrid": -0.07}}]}, "formation_energy_eV_per_formula_unit": {"HSE06": -2.31, "r²SCAN+rVV10": -2.05, "rev-vdW-DF2": -1.85}}, "formation_energy_when_neutral_eV": {"from bcc Nb, black P, bcc Mo and solid Se (P3_121)": {"HSE06": 1.12, "r²SCAN+rVV10": 1.07, "rev-vdW-DF2": 1.06}, "on the two limits": "They are lower bounds, since a guest's own compounds with the host's elements may form first, which can raise them by several eV.", "Mo-rich, with Nb from bcc Nb and P from black P": {"HSE06": -0.03, "r²SCAN+rVV10": 0.04, "rev-vdW-DF2": 0.14}, "Se-rich, with Nb from bcc Nb and P from black P": {"HSE06": -1.18, "r²SCAN+rVV10": -0.98, "rev-vdW-DF2": -0.79}}, "energy_to_part_it_into_its_two_neutral_defects_eV": {"HSE06": -0.04, "r²SCAN+rVV10": -0.03, "rev-vdW-DF2": -0.01}, "charge_with_the_Fermi_level_at_mid_gap": {"HSE06": "-1", "screened hybrid": "-1", "r²SCAN+rVV10": "-1", "rev-vdW-DF2": "-1"}, "charges_stable_within_the_gap": {"HSE06": [0, -1, -2], "screened hybrid": [1, 0, -1, -2]}, "charge_transition_levels": [{"transition": "(+1/0)", "from_the_vacuum_eV": {"HSE06": -5.88, "screened hybrid": -5.87}, "above_the_valence_band_eV": {"HSE06": -0.16, "screened hybrid": 0.11}, "below_the_conduction_band_eV": {"HSE06": 2.14, "screened hybrid": 2.32}}, {"transition": "(0/-1)", "from_the_vacuum_eV": {"HSE06": -5.11, "screened hybrid": -5.11, "r²SCAN+rVV10": -5.08, "rev-vdW-DF2": -5.04, "r²SCAN+rVV10 with spin–orbit coupling": -5.06}, "above_the_valence_band_eV": {"HSE06": 0.61, "screened hybrid": 0.88, "r²SCAN+rVV10": 0.5, "rev-vdW-DF2": 0.49, "r²SCAN+rVV10 with spin–orbit coupling": 0.42}, "below_the_conduction_band_eV": {"HSE06": 1.36, "screened hybrid": 1.56, "r²SCAN+rVV10": 1.07, "rev-vdW-DF2": 1.0, "r²SCAN+rVV10 with spin–orbit coupling": 1.05}}, {"transition": "(-1/-2)", "from_the_vacuum_eV": {"HSE06": -4.08, "screened hybrid": -4.08, "r²SCAN+rVV10": -4.07, "rev-vdW-DF2": -4.12, "r²SCAN+rVV10 with spin–orbit coupling": -4.07}, "above_the_valence_band_eV": {"HSE06": 1.64, "screened hybrid": 1.9, "r²SCAN+rVV10": 1.51, "rev-vdW-DF2": 1.42, "r²SCAN+rVV10 with spin–orbit coupling": 1.41}, "below_the_conduction_band_eV": {"HSE06": 0.33, "screened hybrid": 0.53, "r²SCAN+rVV10": 0.06, "rev-vdW-DF2": 0.08, "r²SCAN+rVV10 with spin–orbit coupling": 0.05}}], "agreement_of_the_methods": "HSE06, r²SCAN+rVV10 and rev-vdW-DF2 agree on the sign of the formation energy from the elements, and span 0.06 eV, or 5% of the largest. HSE06, screened hybrid, r²SCAN+rVV10 and rev-vdW-DF2 agree on its charge at mid-gap. From the vacuum, the 2 functionals' (+1/0) levels span 0.01 eV, or 1% of HSE06's gap. From the vacuum, the 4 functionals' (0/-1) levels span 0.07 eV, or 4% of HSE06's gap. From the vacuum, the 4 functionals' (-1/-2) levels span 0.05 eV, or 3% of HSE06's gap.", "states": [{"charge": 1, "method": "HSE06", "net_spin_μB": 1, "structure": "One Nb lies 0.08 Å sideways from a site of Mo, with 1 P at 2.42 Å, 5 Se at 2.55 (×4) and 2.62 Å and 6 Mo at 3.24 (×2), 3.34 (×2) and 3.43 (×2) Å. One P lies 0.33 Å inwards and 0.05 Å sideways from a site of Se, with 2 Mo at 2.34 Å and 1 Nb at 2.42 Å. The two sites are 2.52 Å apart. The Nb and the P are 2.41 Å apart.", "largest_moments_μB": ["P -0.34", "Mo 0.26", "Mo 0.26", "Nb 0.22", "Mo 0.22", "Mo 0.22"], "Bader_charges_e": ["Nb +1.52", "P -0.52"], "one_electron_levels_in_the_gap_eV": {"HSE06": ["0.71: up, empty, 38% on P, 30% on Mo, 25% on Se, 7% on Nb", "1.81: up, empty, 77% on Mo, 22% on Se", "0.33: down, empty, 64% on Mo, 26% on Se, 8% on Nb", "0.48: down, empty, 47% on Mo, 26% on Se, 17% on Nb, 10% on P"]}, "charge_correction_eV": 0.7, "nearest_atoms": ["Nb 0.00 -1.01 -0.01", "P 0.00 1.01 1.31", "Mo -1.66 1.99 -0.02", "Mo 1.66 1.99 -0.02", "Se 1.71 -1.92 -1.68", "Se -1.71 -1.92 -1.68", "Se 1.70 -1.92 1.66", "Se -1.70 -1.92 1.66", "Se 0.00 1.01 -1.68", "Mo -1.65 -3.80 0.00", "Mo 1.65 -3.81 0.00", "Se 3.27 0.95 1.64", "Se -3.27 0.95 1.64", "Se -1.64 3.85 1.65", "Se 1.64 3.85 1.65", "Mo 3.34 -0.96 0.01", "Mo -3.34 -0.96 0.01"], "next_states_found": [{"higher_by_eV": {"HSE06": 0.04}, "net_spin_μB": 3, "structure": "One Nb lies on a site of Mo, with 1 P at 2.42 Å, 5 Se at 2.58 (×4) and 2.59 Å and 6 Mo at 3.32 (×3) and 3.35 (×3) Å. One P lies 0.20 Å inwards and 0.07 Å sideways from a site of Se, with 2 Mo at 2.39 Å and 1 Nb at 2.42 Å. The two sites are 2.52 Å apart. The Nb and the P are 2.42 Å apart."}]}, {"charge": 0, "method": "HSE06", "net_spin_μB": 0, "structure": "One Nb lies 0.07 Å sideways from a site of Mo, with 1 P at 2.43 Å, 5 Se at 2.54 (×2), 2.57 (×2) and 2.61 Å and 6 Mo at 3.24, 3.26, 3.29, 3.34, 3.39 and 3.42 Å. One P lies 0.29 Å inwards and 0.06 Å sideways from a site of Se, with 2 Mo at 2.35 Å and 1 Nb at 2.43 Å. The two sites are 2.52 Å apart. The Nb and the P are 2.42 Å apart.", "largest_moments_μB": ["P 0.36", "Mo -0.29", "Mo -0.20", "Nb -0.09", "Mo 0.06"], "Bader_charges_e": ["Nb +1.50", "P -0.54"], "one_electron_levels_in_the_gap_eV": {"HSE06": ["0.56: up, empty, 52% on Mo, 26% on Se, 14% on Nb, 7% on P", "0.79: down, empty, 36% on P, 31% on Mo, 25% on Se, 8% on Nb"], "r²SCAN+rVV10 with spin–orbit coupling": ["0.19 (×2): empty"]}, "nearest_atoms": ["Nb -0.02 -1.00 -0.02", "P 0.02 1.00 1.35", "Mo 1.66 1.97 -0.03", "Mo -1.64 1.92 -0.03", "Se -1.67 -1.93 1.67", "Se -1.68 -1.94 -1.71", "Se 1.70 -1.92 1.65", "Se 1.72 -1.93 -1.67", "Se 0.02 0.99 -1.70", "Mo -1.63 -3.81 -0.01", "Mo -3.28 -0.95 -0.01", "Se 3.28 0.94 1.63", "Se -1.61 3.81 1.63", "Se -3.25 0.94 1.64", "Se 1.66 3.83 1.65", "Mo 1.68 -3.82 0.00", "Mo 3.36 -0.98 0.00"], "next_states_found": [{"higher_by_eV": {"HSE06": 0.05}, "net_spin_μB": 2, "structure": "One Nb lies on a site of Mo, with 1 P at 2.43 Å, 5 Se at 2.57 (×4) and 2.58 Å and 6 Mo at 3.29 (×2), 3.30, 3.32 and 3.34 (×2) Å. One P lies 0.21 Å inwards and 0.07 Å sideways from a site of Se, with 2 Mo at 2.36 and 2.38 Å and 1 Nb at 2.43 Å. The two sites are 2.52 Å apart. The Nb and the P are 2.43 Å apart."}]}, {"charge": -1, "method": "HSE06", "net_spin_μB": 1, "structure": "One Nb lies on a site of Mo, with 1 P at 2.44 Å, 5 Se at 2.56 (×4) and 2.59 Å and 6 Mo at 3.29 (×2) and 3.31 (×4) Å. One P lies 0.22 Å inwards and 0.06 Å sideways from a site of Se, with 2 Mo at 2.37 Å and 1 Nb at 2.44 Å. The two sites are 2.51 Å apart. The Nb and the P are 2.44 Å apart.", "largest_moments_μB": ["P 0.38", "Nb 0.14", "Mo 0.08", "Mo 0.08"], "Bader_charges_e": ["Nb +1.48", "P -0.56"], "one_electron_levels_in_the_gap_eV": {"HSE06": ["0.00: up, filled, 49% on Mo, 27% on Se, 12% on Nb, 12% on P", "0.12: up, filled, 66% on Mo, 24% on Se, 7% on Nb", "0.14 (×2): down, filled, 68% on Mo, 24% on Se, 5% on Nb", "0.95: down, empty, 32% on Mo, 32% on P, 25% on Se, 11% on Nb"], "r²SCAN+rVV10 with spin–orbit coupling": ["0.03: filled", "0.12 (×2): filled", "0.51: empty"]}, "charge_correction_eV": 0.72, "nearest_atoms": ["Nb 0.00 -0.99 -0.03", "P 0.00 0.99 1.40", "Mo -1.64 1.91 -0.04", "Mo 1.64 1.91 -0.04", "Se 1.68 -1.94 1.65", "Se -1.68 -1.94 1.66", "Se 1.69 -1.95 -1.69", "Se -1.69 -1.95 -1.69", "Se 0.00 0.97 -1.73", "Se -1.63 3.78 1.63", "Se 1.63 3.78 1.63", "Se 3.25 0.92 1.63", "Se -3.25 0.92 1.63", "Mo 1.66 -3.83 -0.01", "Mo -1.66 -3.83 -0.01", "Mo 3.31 -0.98 -0.01", "Mo -3.31 -0.98 -0.01"]}, {"charge": -2, "method": "HSE06", "net_spin_μB": 0, "structure": "One Nb lies on a site of Mo, with 1 P at 2.48 Å, 5 Se at 2.56 Å and 6 Mo at 3.25 (×2), 3.30 (×2) and 3.33 (×2) Å. One P lies 0.09 Å inwards and 0.06 Å sideways from a site of Se, with 2 Mo at 2.44 Å and 1 Nb at 2.48 Å. The two sites are 2.51 Å apart. The Nb and the P are 2.48 Å apart.", "Bader_charges_e": ["Nb +1.48", "P -0.65"], "one_electron_levels_in_the_gap_eV": {"HSE06": ["0.24 (×2): filled, 62% on Mo, 26% on Se, 6% on P, 6% on Nb", "0.40: filled, 38% on Mo, 24% on Se, 22% on P, 16% on Nb"], "r²SCAN+rVV10 with spin–orbit coupling": ["0.10 (×2): filled", "0.23 (×2): filled", "0.38 (×2): filled"]}, "charge_correction_eV": 2.95, "nearest_atoms": ["Nb 0.00 -0.96 -0.05", "P 0.00 0.96 1.52", "Mo -1.62 1.86 -0.06", "Mo 1.62 1.86 -0.06", "Se 1.65 -1.93 1.64", "Se -1.65 -1.93 1.64", "Se 0.00 0.95 -1.76", "Se 1.69 -1.97 -1.70", "Se -1.68 -1.97 -1.70", "Se -1.62 3.72 1.62", "Se 1.62 3.72 1.62", "Se 3.23 0.90 1.61", "Se -3.23 0.90 1.61", "Mo 1.66 -3.85 -0.02", "Mo -1.65 -3.85 -0.02", "Mo 3.30 -1.01 -0.03", "Mo -3.30 -1.00 -0.03"]}], "run_times": ["r²SCAN+rVV10 single point in our DFT code (48 atoms): 16 s on 4 vCPUs (AMD EPYC).", "r²SCAN+rVV10 rough relaxations of the search, up to eight in turn, in our DFT code, 16 runs (48 atoms): 66 to 1,743 s each on 4 vCPUs (AMD EPYC 9755).", "relaxations with a learned potential, and not DFT (48 atoms): 2 s on one shared H100.", "r²SCAN+rVV10 single point in our DFT code, 5 runs (108 atoms): 37 to 137 s each on 16 vCPUs (AMD EPYC, AMD EPYC 9755).", "r²SCAN+rVV10 relaxation in our DFT code, 12 runs (108 atoms): 129 to 1,202 s each on 16 vCPUs (AMD EPYC 9755, Intel Xeon 6975P-C).", "HSE06 single point in our DFT code (108 atoms): 18 s on one H200.", "HSE06 relaxation in our DFT code, 9 runs (108 atoms): 13 to 34 s each on one H100.", "HSE06 search for a lower electronic state in our DFT code, 4 runs (108 atoms): 41 to 63 s each on one H100.", "screened hybrid single point in our DFT code (108 atoms): 23 s on one H200.", "screened hybrid single point with a search for a lower electronic state in our DFT code, 4 runs (108 atoms): 51 to 158 s each on one H100.", "rev-vdW-DF2 single point in our DFT code (108 atoms): 30 s on 16 vCPUs (AMD EPYC).", "rev-vdW-DF2 relaxation with a search for a lower electronic state in our DFT code, 4 runs (108 atoms): 104 to 260 s each on 16 vCPUs (AMD EPYC 9755, Intel Xeon 6975P-C).", "r²SCAN+rVV10 search for a lower electronic state in our DFT code, 3 runs (108 atoms): 295 to 955 s each on 16 vCPUs (AMD EPYC 9755, Intel Xeon 6975P-C).", "r²SCAN+rVV10 spin–orbit single point in our DFT code (108 atoms): 14 s on one H200.", "r²SCAN+rVV10 spin–orbit single point with a search for a lower electronic state in our DFT code, 3 runs (108 atoms): 22 to 39 s each on one H100."]}